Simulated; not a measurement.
{"formula": "In2TeS5", "space_group": "P1", "property": "band gap", "method": {"name": "HSE06, without phonons or spin–orbit coupling, but for the values that name the coupling", "program": "dft", "known_error": "In our tests on 150 semiconductors to which it gave 1 to 4 eV, HSE06 missed the measured gap by 0.3 eV on average, and was up to about 1 eV too narrow in ionic ones."}, "notes": ["HSE06's band edges were sought on its k-mesh, at points where the ground state's bands lie at or near their edges, and where its own levels pointed to a narrower gap. So a place that symmetry doesn't fix is usually taken from those bands, and is only rough.", "The change that spin–orbit coupling makes to the gap is from HSE06 made self-consistent with it.", "In our tests on 16 gaps under 4 eV, HSE06 with the coupling was 0.2 eV narrower than measured on average, and it can be 1 eV narrower in an ionic crystal.", "Coordinates of k are in the reciprocal axes of the conventional cell."], "structure": {"cell": {"a": 6.708, "b": 6.809, "c": 6.78, "alpha": 112.81, "beta": 98.18, "gamma": 120.93}, "sites": [["In", "1a", 0, 0, 0], ["In", "1a", 0.2799, 0.6276, 0.8817], ["Te", "1a", 0.0025, 0.5732, 0.2922], ["S", "1a", 0.2342, 0.4301, 0.4095], ["S", "1a", 0.239, 0.9212, 0.7754], ["S", "1a", 0.3258, 0.9517, 0.2963], ["S", "1a", 0.6328, 0.6148, 0.9713], ["S", "1a", 0.8805, 0.2384, 0.8499]], "relaxed_in": "r²SCAN+rVV10", "starting_structure": "a calculated one from the Alexandria database"}, "values": {"band_gap_eV": 2.59, "gap_type": "indirect", "valence_top_at": "near k = (0.17, −0.17, 0.25)", "conduction_bottom_at": "zone-boundary point k = (0.5, 0, 0)", "least_direct_gap_eV": 2.72, "least_direct_gap_at": "zone-boundary point k = (0.5, 0, 0)", "band_gap_with_spin_orbit_eV": 2.52, "least_direct_gap_with_spin_orbit_eV": 2.67}, "ground_state": {"method": "r²SCAN+rVV10", "program": "dft", "energy_above_hull_meV_per_atom": 114, "band_gap_eV": 2.0, "band_gap_with_spin_orbit_eV": 1.94, "magnetic_order": "none"}, "run_times": {"this_property": ["HSE06 single point with band energies, 2 runs (8 atoms): 16 s (3×3×3 k-mesh, bands at 3 k-points) and 24 s (48 k-points, bands at 9 k-points) on 16 vCPUs (AMD EPYC).", "HSE06+SOC single point with band energies (8 atoms, 3×3×3 k-mesh, bands at 3 k-points): 1.8 min on 16 vCPUs (AMD EPYC).", "Together these used 39 vCPU-minutes."]}}